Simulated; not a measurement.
{"formula": "Ca2YRh", "space_group": "Amm2", "property": "Bader charges", "method": {"name": "r²SCAN+rVV10, with Bader's analysis of the density", "program": "our DFT code", "known_error": "In our tests on over 100 crystals, our DFT code's and VASP's mean charges of an element differed by 0.01 e in the median, and by about 0.3 e at most, in perchlorates, where our DFT code's match a calculation with all the electrons."}, "notes": ["Sites are numbered by element in the order of the structure's list, and are given only where an element's atoms differ by 0.05 e or more.", "A Bader charge is not an oxidation state: in a salt it's usually smaller, and in an alloy it also counts how the atoms share the space.", "Our own script averages the atoms' charges, and gives any maximum of the density on a bond between two like atoms of a non-metal or metalloid to those atoms.", "Electrons between the atoms, as in an electride, count as an atom's unless the density has a maximum there."], "values": {"mean_charges_e": {"Ca": 0.98, "Y": 0.45, "Rh": -2.41}, "charges_of_unlike_sites_e": {"Ca1": 1.01, "Ca2": 0.94}, "mean_basin_volumes_Å3": {"Ca": 23.7, "Y": 37.1, "Rh": 39.9}}, "structure": {"cell": {"a": 3.707, "b": 4.061, "c": 16.532}, "sites": [["Ca", "2a", 0, 0, 0], ["Ca", "2b", 0.5, 0, 0.3244], ["Y", "2a", 0, 0, 0.6752], ["Rh", "2b", 0.5, 0, 0.145]], "relaxed_in": "r²SCAN+rVV10", "starting_structure": "a calculated one from the Alexandria database"}, "ground_state": {"method": "r²SCAN+rVV10", "program": "our DFT code", "energy_above_hull_meV_per_atom": 122, "magnetic_order": "none"}, "run_times": {"this_property": ["Our DFT code, r²SCAN+rVV10 single point with Bader charges (4 atoms, 1,728 k-points): 14 s on 16 vCPUs (Intel Xeon)."]}}